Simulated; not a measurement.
{"material": "Pd(111) on YVO₄(100) (zircon structure)", "family": "metal films on oxides and halides", "design": {"metal": "Pd(111)", "substrate": "YVO4(100)"}, "interface": "Pd(111) on YVO₄(100) (zircon structure)", "metal_structure": "fcc", "model": "A clean film on a clean face, at 0 K. It is strained to a common cell with at least six of its atoms to a layer, and never to a smaller one or a multiple of that, even where the two lattices match, so it usually meets the face at many different sites. The work of adhesion is the work to part them, or twice the metal's surface energy if that is less. The contact angle follows from it by the Young–Dupré equation.", "method": "r²SCAN+rVV10 with PAW at 450 eV, in the DFT code. The learned potential PET-MAD searched for the face's reconstruction and the film's placing, and DFT relaxed the lowest that it found, with the ceramic's lower half held and the film's outer layers rigid. There is no dipole correction. Each material's crystal and surface energy, and an insulator's band edges, were calculated once beforehand, and aren't among this design's timed runs.", "check_against_measurements": {"summary": "The work of adhesion was compared with published wetting, mostly read at second hand (Harding 1970, Ogino 1973, Li 1992, Gladkikh 2015, and others). Nearly all is of liquid drops, whose works were divided by 0.78, the median ratio of the liquids' measured tensions to the calculated surface energies. On 46 pairs, changes were 0.73 J/m² off, against 0.84 for predicting none, but changes of substrate alone were no better than predicting none, and Fe, Co and Ni on silica came out about 1 J/m² too low. So the least change is supported only for a change of metal. A single contact angle, fitted to all pairs, does better, at 0.60. Pairs that reacted in the laboratory were left out, though some are allowed here, such as Ti on MgO. The angle was not scored, and the height and the barrier are unchecked. Three pairs that were found later, on Y₂O₃ and BaTiO₃, were missed by 0.4 to 0.6 J/m², and leave those figures nearly as they are. Only 16 of the listed crystals were compared, so the rest are unchecked, as are films of Sb, Bi and compounds.", "properties": {"work of adhesion": {"bar": "missed, with an error in a change of 0.73 J/m² where at most 0.45 was allowed, and 73% of signs right where 80% were needed", "least_change_taken_as_resolved": "0.8 J/m²"}}, "failed": {"a work of adhesion's change between two substrates": "an error in a change of 0.68 J/m², against a bar of 0.45 and 0.60 for predicting no change"}}, "warnings": ["A barrier below about 1 eV may be no barrier at all, since r²SCAN's Fermi level stops near its own conduction edge, which lies up to 0.8 eV below HSE06's.", "There is no Hubbard U, and no spin unless the metal is a magnet, so electrons that pass to the oxide's cations are poorly described."], "work_of_adhesion_J_per_m2": 0.89, "work_to_part_J_per_m2": 0.89, "work_to_part_before_sides_relax_J_per_m2": 0.98, "work_to_part_by_PET_MAD_J_per_m2": 0.61, "given_back_as_sides_relax_J_per_m2": {"film": 0.01, "ceramic": 0.09}, "contact_angle_degrees": 122, "metal_surface_energy_J_per_m2": 1.89, "ceramic_surface_energy_mean_of_both_faces_J_per_m2": 0.79, "first_layer_above_highest_ceramic_atom_angstrom": 1.96, "first_layer_to_nearest_ceramic_atom": {"Pd–O": {"least_angstrom": 2.08, "mean_angstrom": 2.8, "film_atoms": 14, "film_atoms_near_the_least": 4, "near_means_within_angstrom": 0.35}, "Pd–Y": {"least_angstrom": 3.25, "mean_angstrom": 3.74, "film_atoms": 14, "film_atoms_near_the_least": 4, "near_means_within_angstrom": 0.35}, "Pd–V": {"least_angstrom": 3.27, "mean_angstrom": 3.76, "film_atoms": 14, "film_atoms_near_the_least": 4, "near_means_within_angstrom": 0.35}}, "in_the_top_angstrom_of_a_cell_of_the_bare_face": "2 O", "area_angstrom2": 89.1, "film_principal_strains": [-0.0053, -0.0242], "angle_as_laid_between_film_shortest_in_plane_bond_and_face_shortest_repeat_degrees": 10.7, "k_mesh": [4, 2, 1], "electron_barrier_with_HSE06_edges_eV": 0.89, "ceramic_HSE06_gap_on_its_mesh_eV": 4.5, "barrier_range_over_the_middle_atoms_eV": 0.15, "barrier_definition": "The bulk's HSE06 conduction edge, lined up on the electrostatic potential at the slab's middle atoms, less the slab's r²SCAN+rVV10 Fermi level. The range is the span of those atoms' line-ups. That span is between single sites of a thin, relaxed slab, and isn't the mean's error. In 173 test designs the innermost atoms alone moved the mean by at most about 0.25 eV.", "bulk_HSE06_and_r2SCAN_edges_seconds_on_16_CPUs": 278, "crystals": ["YVO₄ is indexed in I41/amd, with a = 7.105 Å, c = 6.272 Å, as DFT relaxed it. It started from the Crystallography Open Database's entry 9009764, which PET-MAD relaxed first."], "structure_relaxed_by_PET_MAD": {"cell_angstrom": [[0.0, 7.105, 0.0], [-12.544, 0.0, 0.0], [0.0, 0.0, 29.455]], "elements": ["O", "O", "O", "O", "Y", "Y", "Y", "Y", "V", "V", "O", "O", "V", "V", "O", "O", "O", "O", "O", "O", "O", "O", "O", "O", "O", "O", "O", "O", "Y", "Y", "Y", "Y", "V", "V", "V", "V", "O", "O", "O", "O", "O", "O", "O", "O", "O", "O", "O", "O", "O", "O", "O", "O", "Y", "Y", "Y", "Y", "V", "V", "V", "V", "O", "O", "O", "O", "O", "O", "O", "O", "O", "O", "O", "O", "Pd", "Pd", "Pd", "Pd", "Pd", "Pd", "Pd", "Pd", "Pd", "Pd", "Pd", "Pd", "Pd", "Pd", "Pd", "Pd", "Pd", "Pd", "Pd", "Pd", "Pd", "Pd", "Pd", "Pd", "Pd", "Pd", "Pd", "Pd", "Pd", "Pd", "Pd", "Pd", "Pd", "Pd", "Pd", "Pd", "Pd", "Pd", "Pd", "Pd", "Pd", "Pd", "Pd", "Pd", "Pd", "Pd", "Pd", "Pd", "Pd", "Pd", "Pd", "Pd", "Pd", "Pd", "Pd", "Pd"], "positions_angstrom": [[-1.967, 0.005, 5.5], [-8.239, 0.005, 5.5], [-2.737, 3.553, 5.5], [-9.009, 3.553, 5.5], [-4.665, 3.552, 6.821], [-10.937, 3.552, 6.821], [-6.311, 0.001, 6.82], [-0.039, 0.001, 6.82], [-3.121, 0.001, 6.69], [-9.393, 0.001, 6.69], [-4.264, 5.805, 6.63], [-10.536, 5.805, 6.63], [-1.582, 3.554, 6.689], [-7.854, 3.554, 6.689], [-4.265, 1.301, 6.636], [-10.537, 1.301, 6.636], [-0.437, 2.254, 6.631], [-6.709, 2.254, 6.631], [-0.438, 4.854, 6.63], [-6.71, 4.854, 6.63], [-2.064, 7.101, 8.069], [-8.335, 7.101, 8.069], [-2.638, 3.553, 8.068], [-8.91, 3.553, 8.068], [-5.8, 7.104, 9.008], [-12.072, 7.104, 9.008], [-5.176, 3.552, 9.008], [-11.448, 3.552, 9.008], [-1.568, 0.0, 10.316], [-7.84, 0.0, 10.316], [-3.136, 3.552, 10.316], [-9.408, 3.552, 10.316], [-6.272, 3.552, 10.316], [0.0, 3.552, 10.316], [-4.704, 0.0, 10.316], [-10.976, 0.0, 10.316], [-1.09, 4.863, 10.316], [-7.362, 4.863, 10.316], [-3.614, 5.794, 10.316], [-9.886, 5.794, 10.316], [-1.09, 2.241, 10.316], [-7.362, 2.241, 10.316], [-3.614, 1.311, 10.316], [-9.886, 1.311, 10.316], [-5.182, 3.558, 11.646], [-11.45, 3.547, 11.642], [-5.799, 0.009, 11.642], [-12.069, -0.003, 11.643], [-2.655, 3.525, 12.587], [-8.909, 3.577, 12.57], [-2.056, 7.15, 12.596], [-8.344, 7.093, 12.574], [-4.709, 3.566, 13.852], [-10.985, 3.564, 13.845], [-6.274, 7.113, 13.849], [-0.006, 7.115, 13.848], [-3.141, 7.114, 13.921], [-9.408, 7.123, 13.91], [-1.571, 3.57, 13.911], [-7.852, 3.555, 13.91], [-4.247, 1.327, 13.993], [-10.532, 1.317, 13.908], [-0.467, 2.251, 13.993], [-6.728, 2.257, 13.921], [-4.256, 5.81, 13.891], [-10.513, 5.805, 13.975], [-0.455, 4.875, 13.884], [-6.746, 4.873, 13.97], [-2.003, -0.046, 15.193], [-8.232, 0.068, 15.143], [-2.711, 3.637, 15.176], [-9.038, 3.511, 15.136], [-3.83, 2.057, 17.148], [-2.919, 6.632, 17.134], [-2.015, 4.088, 17.156], [-6.471, 2.572, 17.089], [-5.592, 0.033, 17.082], [-4.723, 4.597, 17.098], [-9.18, 3.084, 17.167], [-8.268, 0.54, 17.172], [-7.362, 5.106, 17.152], [-11.862, 3.578, 17.076], [-10.978, 1.041, 17.09], [-10.088, 5.616, 17.143], [-13.637, 1.557, 17.15], [-12.731, 6.109, 17.11], [-3.49, 3.601, 19.448], [-2.576, 1.067, 19.45], [-1.68, 5.618, 19.424], [-6.162, 4.107, 19.424], [-5.274, 1.57, 19.42], [-4.351, 6.148, 19.39], [-8.851, 4.624, 19.45], [-7.961, 2.071, 19.413], [-7.046, 6.644, 19.444], [-11.544, 5.12, 19.421], [-10.642, 2.59, 19.41], [-9.755, 0.051, 19.435], [-13.331, 3.092, 19.422], [-12.431, 0.555, 19.427], [-3.163, 5.149, 21.708], [-2.267, 2.612, 21.708], [-1.371, 0.074, 21.708], [-5.851, 5.657, 21.708], [-4.955, 3.119, 21.708], [-4.059, 0.582, 21.708], [-8.539, 6.164, 21.708], [-7.643, 3.627, 21.708], [-6.747, 1.089, 21.708], [-11.226, 6.672, 21.708], [-10.331, 4.134, 21.708], [-9.435, 1.597, 21.708], [-13.018, 4.642, 21.708], [-12.122, 2.104, 21.708], [-3.76, 2.104, 23.955], [-2.864, 6.672, 23.955], [-1.968, 4.134, 23.955], [-6.448, 2.612, 23.955], [-5.552, 0.074, 23.955], [-4.656, 4.642, 23.955], [-9.136, 3.119, 23.955], [-8.24, 0.582, 23.955], [-7.344, 5.149, 23.955], [-11.824, 3.627, 23.955], [-10.928, 1.089, 23.955], [-10.032, 5.657, 23.955], [-13.616, 1.597, 23.955], [-12.72, 6.164, 23.955]]}, "structure_relaxed_by_DFT": {"cell_angstrom": [[0.0, 7.105, 0.0], [-12.544, 0.0, 0.0], [0.0, 0.0, 29.455]], "elements": ["O", "O", "O", "O", "Y", "Y", "Y", "Y", "V", "V", "O", "O", "V", "V", "O", "O", "O", "O", "O", "O", "O", "O", "O", "O", "O", "O", "O", "O", "Y", "Y", "Y", "Y", "V", "V", "V", "V", "O", "O", "O", "O", "O", "O", "O", "O", "O", "O", "O", "O", "O", "O", "O", "O", "Y", "Y", "Y", "Y", "V", "V", "V", "V", "O", "O", "O", "O", "O", "O", "O", "O", "O", "O", "O", "O", "Pd", "Pd", "Pd", "Pd", "Pd", "Pd", "Pd", "Pd", "Pd", "Pd", "Pd", "Pd", "Pd", "Pd", "Pd", "Pd", "Pd", "Pd", "Pd", "Pd", "Pd", "Pd", "Pd", "Pd", "Pd", "Pd", "Pd", "Pd", "Pd", "Pd", "Pd", "Pd", "Pd", "Pd", "Pd", "Pd", "Pd", "Pd", "Pd", "Pd", "Pd", "Pd", "Pd", "Pd", "Pd", "Pd", "Pd", "Pd", "Pd", "Pd", "Pd", "Pd", "Pd", "Pd", "Pd", "Pd"], "positions_angstrom": [[-1.967, 0.005, 5.5], [-8.239, 0.005, 5.5], [-2.737, 3.553, 5.5], [-9.009, 3.553, 5.5], [-4.665, 3.552, 6.821], [-10.937, 3.552, 6.821], [-6.311, 0.001, 6.82], [-0.039, 0.001, 6.82], [-3.121, 0.001, 6.69], [-9.393, 0.001, 6.69], [-4.264, 5.805, 6.63], [-10.536, 5.805, 6.63], [-1.582, 3.554, 6.689], [-7.854, 3.554, 6.689], [-4.265, 1.301, 6.636], [-10.537, 1.301, 6.636], [-0.437, 2.254, 6.631], [-6.709, 2.254, 6.631], [-0.438, 4.854, 6.63], [-6.71, 4.854, 6.63], [-2.064, 7.101, 8.069], [-8.335, 7.101, 8.069], [-2.638, 3.553, 8.068], [-8.91, 3.553, 8.068], [-5.8, 7.104, 9.008], [-12.072, 7.104, 9.008], [-5.176, 3.552, 9.008], [-11.448, 3.552, 9.008], [-1.568, 0.0, 10.316], [-7.84, 0.0, 10.316], [-3.136, 3.552, 10.316], [-9.408, 3.552, 10.316], [-6.272, 3.552, 10.316], [0.0, 3.552, 10.316], [-4.704, 0.0, 10.316], [-10.976, 0.0, 10.316], [-1.09, 4.863, 10.316], [-7.362, 4.863, 10.316], [-3.614, 5.794, 10.316], [-9.886, 5.794, 10.316], [-1.09, 2.241, 10.316], [-7.362, 2.241, 10.316], [-3.614, 1.311, 10.316], [-9.886, 1.311, 10.316], [-5.194, 3.562, 11.641], [-11.456, 3.545, 11.634], [-5.791, 0.009, 11.634], [-12.056, -0.008, 11.64], [-2.667, 3.53, 12.543], [-8.918, 3.585, 12.534], [-2.042, 7.14, 12.551], [-8.331, 7.081, 12.536], [-4.706, 3.569, 13.875], [-10.988, 3.555, 13.859], [-6.269, 7.115, 13.863], [-0.005, 7.105, 13.873], [-3.14, 7.109, 13.864], [-9.41, 7.12, 13.863], [-1.57, 3.567, 13.855], [-7.848, 3.55, 13.866], [-4.233, 1.329, 13.935], [-10.537, 1.311, 13.854], [-0.478, 2.241, 13.934], [-6.72, 2.254, 13.864], [-4.256, 5.803, 13.83], [-10.502, 5.794, 13.968], [-0.453, 4.872, 13.822], [-6.755, 4.876, 13.964], [-2.003, -0.049, 15.134], [-8.237, 0.093, 15.092], [-2.708, 3.626, 15.119], [-9.03, 3.471, 15.088], [-3.81, 2.043, 17.116], [-2.901, 6.629, 17.086], [-1.999, 4.082, 17.103], [-6.457, 2.565, 17.067], [-5.576, 0.021, 17.042], [-4.7, 4.583, 17.078], [-9.164, 3.083, 17.123], [-8.256, 0.523, 17.127], [-7.341, 5.099, 17.122], [-11.85, 3.575, 17.041], [-10.963, 1.032, 17.061], [-10.081, 5.606, 17.115], [-13.613, 1.556, 17.113], [-12.721, 6.111, 17.086], [-3.472, 3.599, 19.404], [-2.565, 1.065, 19.402], [-1.673, 5.621, 19.378], [-6.149, 4.104, 19.392], [-5.26, 1.566, 19.382], [-4.343, 6.143, 19.355], [-8.839, 4.621, 19.406], [-7.95, 2.072, 19.374], [-7.04, 6.644, 19.401], [-11.532, 5.117, 19.387], [-10.631, 2.586, 19.371], [-9.742, 0.049, 19.395], [-13.322, 3.094, 19.384], [-12.42, 0.554, 19.39], [-3.163, 5.149, 21.662], [-2.267, 2.612, 21.662], [-1.371, 0.074, 21.662], [-5.851, 5.656, 21.662], [-4.955, 3.119, 21.662], [-4.059, 0.582, 21.662], [-8.539, 6.164, 21.662], [-7.643, 3.626, 21.662], [-6.747, 1.089, 21.662], [-11.227, 6.671, 21.662], [-10.331, 4.134, 21.662], [-9.435, 1.597, 21.662], [-13.019, 4.641, 21.662], [-12.123, 2.104, 21.662], [-3.76, 2.104, 23.909], [-2.864, 6.671, 23.909], [-1.968, 4.134, 23.909], [-6.448, 2.612, 23.909], [-5.552, 0.074, 23.909], [-4.656, 4.641, 23.909], [-9.136, 3.119, 23.909], [-8.24, 0.582, 23.909], [-7.344, 5.149, 23.909], [-11.824, 3.626, 23.909], [-10.928, 1.089, 23.909], [-10.032, 5.656, 23.909], [-13.616, 1.596, 23.909], [-12.72, 6.164, 23.909]]}, "run_times": ["search of a film's placings with PET-MAD (128 atoms): 148 s on 16 vCPUs (AMD EPYC).", "r²SCAN+rVV10 relaxation of a slab, 5 runs (56 to 128 atoms): 33 to 445 s each on 16 vCPUs (AMD EPYC, Intel Xeon).", "r²SCAN+rVV10 levels of a slab (128 atoms): 107 s on 16 vCPUs (AMD EPYC)."]}